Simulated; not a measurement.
{"property": "XPS core-level shifts at a defect", "host": "β-Si₃N₄", "formula": "Si3N4", "space_group": "P6_3/m", "defect": "N on a site of Si", "symbol": "N_Si(-1)", "charge": -1, "series": ["Core-level shifts of the host's atoms around native defects in β-Si₃N₄"], "method": "Every value is calculated by DFT, and not measured, in the plane-wave PAW program VASP 6.6.1. The cell has 168 sites, on a lattice from r²SCAN in our DFT code, with one mean-value k-point, a cutoff of 410 eV and the PAW files N and Si_GW. The start is the lowest state of this charge in an earlier search of many sites, shapes and spins, in r²SCAN and HSE06. Its relaxation is in the meta-GGA r²SCAN, as a closed shell. That state's bonds, charges and core levels are used to choose at most three atoms, within 5.5 Å of the defect. On that structure, r²SCAN, the screened hybrid HSE06 and the GGA PBEsol give each one's binding energy as the difference of two total energies (ΔSCF), without and with a whole core hole. Its electron leaves the cell, the valence electrons relax, and the atoms and the other core electrons are held. The hole has no spin, and there is no spin–orbit coupling. Such an energy holds a constant of the PAW file, so only its shift is given, from a reference in the same supercell. Our own code aligns each cell with the perfect one by its far atoms' core levels, and takes out the potential of a charged defect's images, as Kumagai and Oba's point charges (Phys. Rev. B 89, 195205) in the crystal's calculated static permittivity. Bader charges are from critic2, with the smooth valence density summed in the whole density's basins, so they can differ from all-electron ones. The warm-ups start from neutral atoms' density, which in a charged cell draws a harmless warning from VASP's mixer (BRMIX).", "definitions": "A positive shift is to a higher binding energy. It's that between two peaks of one sample, with one Fermi level, in the limit of few defects. A defect that moves the Fermi level also moves all the peaks together, which isn't counted. A charged defect's own potential is counted, with no screening by free carriers or by a nearby defect of the other sign. The initial-state part is from the Kohn–Sham core level in the ground state, and the screening part is the rest, which is negative where the electrons screen the hole better than at the reference. The final state is the one that an SCF with a closed shell reached, and there are no satellites, widths or intensities. Few atoms lie beside a dilute defect, so a shift doesn't show that its peak could be seen. A small v is a vacancy.", "lab_check": "This method missed its lab check, whose mark was a mean miss of 25%. On 36 shifts of a host's atom with one or two known bonds changed, r²SCAN's mean miss was 0.63 eV, or 56% of the measured shifts' mean size (59% in HSE06 and 52% in PBEsol). Of the 34 that were measured at 0.3 eV or more, it gave 33 the right sign and 1 almost no shift, but it gave the smaller shift of Si–H in silicon the wrong sign. All are lines of O, C, Si, Ge or As, so no metal's line was checked, and none was measured at a lone defect in a bulk crystal. They are of the same bond at a surface, at an interface or in a film, where its strain, screening and charge differ. Our shift was too large in 13 of the 14 where our defect was charged (mostly O–H), and too small in 15 of the 22 where it was neutral. On 6 shifts between two forms of a guest, mostly in heavily doped or implanted samples, r²SCAN's mean miss was 2.55 eV (89%), with every sign right. Most of that miss is from two shifts in SiO₂ between forms of opposite charge, which it made about 2.5 times too large.", "known_error": "In our tests in r²SCAN, a cell about twice as large moved 35 shifts at 16 charged defects by a mean 0.02 eV (1.5% of their mean size) and at most 0.08, and 12 shifts at 6 neutral ones by a mean 0.04 eV (6%) and at most 0.15, at a deep defect in silicon. A cutoff of 600 eV with harder PAW files for the light elements moved 20 shifts by a mean 0.01 eV (0.7%). Like atoms' core levels in the perfect cells differ by up to 0.04 eV, and mostly by under 0.01, so a shift of under 0.1 eV means little. Searching 47 defects again, with three times the random moves, found a state that was over 0.1 eV lower at 5 of their 154 stable charges (3%), all in oxides.", "notes": ["In our tests on a few gas molecules, the frozen core of this PAW file for Si made Si 2p shifts about 10% larger than all-electron ΔSCF's in PySCF with bonds to F or Cl, and about 20% with bonds to O."], "lines": [{"line": "N 1s", "atom": "N1", "which": "part of the defect itself, on no site of N's own or sharing one", "neighbours_in_r²SCAN": "2 N at 1.34 to 1.37 Å", "Bader_charge_in_r²SCAN_e": 0.04, "against": "the mean line of N's sites in the perfect crystal", "note": "With the hole the lowest empty level lies only 0.08 eV in r²SCAN and 0.03 eV in PBEsol above the highest filled one, at this k-point. So some charge may have fallen towards that hole, or another final state may lie close by, and this shift is less sure.", "shift_eV": {"r²SCAN": 2.56, "HSE06": 3.02, "PBEsol": 2.36}, "agreement_between_methods": "The three methods agree on the sign. They span 0.66 eV, or 25% of their mean size.", "parts_in_r²SCAN_eV": {"initial_state": 3.71, "screening": -1.15}, "alignment_and_images_included_in_r²SCAN_eV": -0.49, "reference_sites_in_r²SCAN": [{"share": 0.75, "neighbours": "3 Si at 1.73 to 1.74 Å", "Bader_charge_e": -2.31, "shift_from_the_mean_eV": 0.1}, {"share": 0.25, "neighbours": "3 Si at 1.73 Å", "Bader_charge_e": -2.31, "shift_from_the_mean_eV": -0.3}]}, {"line": "N 1s", "atom": "N4", "which": "of the N at and around the defect, the one with the largest negative initial-state shift, which is on or near a site of its own, 1.8 Å from the nearest part of the defect", "neighbours_in_r²SCAN": "2 Si at 1.62 to 1.63 Å", "Bader_charge_in_r²SCAN_e": -2.18, "against": "the line of N on the same kind of site in the perfect crystal", "shift_eV": {"r²SCAN": -3.03, "HSE06": -3.07, "PBEsol": -2.88}, "shift_from_the_mean_line_of_all_its_sites_eV": {"r²SCAN": -3.33, "HSE06": -3.37, "PBEsol": -3.16}, "agreement_between_methods": "The three methods agree on the sign. They span 0.19 eV, or 6% of their mean size.", "parts_in_r²SCAN_eV": {"initial_state": -2.76, "screening": -0.27}, "alignment_and_images_included_in_r²SCAN_eV": -0.48, "reference_sites_in_r²SCAN": [{"share": 0.75, "neighbours": "3 Si at 1.73 to 1.74 Å", "Bader_charge_e": -2.31, "shift_from_the_mean_eV": 0.1}, {"is_this_atom's": true, "share": 0.25, "neighbours": "3 Si at 1.73 Å", "Bader_charge_e": -2.31, "shift_from_the_mean_eV": -0.3}]}, {"line": "Si 2p", "atom": "Si12", "which": "of the Si at and around the defect, the one with the largest initial-state shift, which is on or near a site of its own, 2.9 Å from the nearest part of the defect", "neighbours_in_r²SCAN": "4 N at 1.63 to 1.78 Å", "Bader_charge_in_r²SCAN_e": 3.07, "against": "the line of Si in the perfect crystal", "shift_eV": {"r²SCAN": -1.52, "HSE06": -1.54, "PBEsol": -1.44}, "agreement_between_methods": "The three methods agree on the sign. They span 0.10 eV, or 7% of their mean size.", "parts_in_r²SCAN_eV": {"initial_state": -1.48, "screening": -0.04}, "alignment_and_images_included_in_r²SCAN_eV": -0.46, "reference_sites_in_r²SCAN": [{"neighbours": "4 N at 1.73 to 1.74 Å", "Bader_charge_e": 3.08}]}], "structure_in_r²SCAN": {"shape": "One N lies between the sites, with 2 N at 1.34 to 1.37 Å. A 4-fold site of Si is empty, 1.25 Å from the N.", "largest_force_eV_per_Å": 0.03, "nearest_and_most_shifted_atoms": {"columns": "atom, x, y and z (Å from the defect's middle), Bader charge (e), and initial-state shift (eV; N 1s and Si 2p) from its own site in the perfect crystal, or for one of the defect's own atoms from its reference", "rows": ["N1 -0.559 0.233 0.149 +0.04 +3.71", "N2 0.137 0.625 1.223 -1.25 +2.02", "N3 -0.865 -1.096 0.009 -1.34 +1.58", "N4 2.001 -1.323 -0.100 -2.18 -2.76", "N5 0.668 0.826 -1.728 -2.07 -2.38", "Si6 0.290 2.467 1.244 +3.06 +0.00", "Si7 -1.692 -1.803 1.399 +3.08 -0.15", "N8 -0.479 2.957 -0.195 -2.30 -0.54", "Si9 -1.621 -1.667 -1.579 +3.06 +0.07", "Si10 0.520 -0.324 2.733 +3.06 +0.07", "Si11 0.610 -0.185 -3.014 +3.08 -1.35", "Si12 3.466 -0.617 -0.153 +3.07 -1.48", "Si13 1.762 -2.928 -0.142 +3.07 -1.46", "Si14 0.377 2.440 -1.652 +3.08 -1.31", "N15 -0.872 -1.314 2.817 -2.32 -0.27", "N16 3.386 1.136 -0.152 -2.31 -0.86"]}, "primitive_cell_Å": ["0.0000 0.0000 -2.9061", "3.8027 -6.5865 0.0000", "-7.6055 0.0000 0.0000"], "supercell_matrix": [[0, 2, 1], [0, 1, -1], [-4, -1, 0]], "nearest_image_Å": 13.2}, "run_times": ["r²SCAN relaxation in VASP, with core levels and a triplet's single point (168 atoms): 3,389 s on 16 vCPUs (Intel Xeon).", "r²SCAN relaxation of the perfect cell in VASP, with core levels and Bader charges (168 atoms): 447 s on 16 vCPUs (AMD EPYC).", "r²SCAN single point in VASP, and its Bader charges in critic2, 2 runs (168 atoms): 232 to 265 s each on 16 vCPUs (AMD EPYC, Intel Xeon).", "r²SCAN single points without a core hole and with each, in VASP, from a semilocal warm-up, 3 runs (168 atoms): 382 to 905 s each on 16 vCPUs (AMD EPYC).", "HSE06 single point without a core hole, in VASP, from a semilocal warm-up, 2 runs (168 atoms): 684 to 738 s each on 16 vCPUs (AMD EPYC, Intel Xeon).", "HSE06 single point with a core hole, in VASP, from a semilocal warm-up, 6 runs (168 atoms): 546 to 1,451 s each on 16 vCPUs (AMD EPYC, Intel Xeon).", "PBEsol single points without a core hole and with each, in VASP, from a semilocal warm-up, 3 runs (168 atoms): 148 to 436 s each on 16 vCPUs (AMD EPYC, Intel Xeon).", "PBEsol single point without a core hole, in VASP, from a semilocal warm-up (168 atoms): 168 s on 16 vCPUs (AMD EPYC)."]}